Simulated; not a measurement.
{"material": "WGe₂ on AlGaN₂(0001)", "family": "contacts to nitride semiconductors", "design": {"semiconductor": "AlGaN2", "face": "(0001)", "contact": "WGe2"}, "name": "WGe₂ on AlGaN₂(0001)", "semiconductor": "AlGaN2", "semiconductor_face": "(0001)", "contact": "WGe2", "contact_structure": "MoSi₂ type", "contact_space_group": "I4/mmm", "spin": "none, so any magnetic order is left out", "terminating_element": null, "segregated_element": null, "method": "Periodic cells of alternating semiconductor and contact, each with two interfaces and its own orientation of the contact, which takes the strain. The learned potential PET-MAD chose each cell's endings and arrangement. Our DFT code then relaxed all but the semiconductor's middle in r²SCAN (PAW, 480 eV). A barrier joins r²SCAN's Fermi level to the bulk's HSE06 band edges through the electrostatic potential in that middle, with spin–orbit coupling in the valence edge. It is the named face's, and the interface energy is the mean of that face's and the opposite one's. The interface energy is against the bulk semiconductor and the strained contact, whose strain energy is the learned potential's, at the chemical potentials given, which are in the middle of any range that is left free, and against the pure element for any added atoms. That with no reservoir has each cell at the potentials that favour it least, of those that the two crystals allow with the difference between the two mixed elements held as given. A relaxation has settled once its forces are under 0.12 eV/Å and the next step promises under 0.03 eV, or once they are under 0.35 eV/Å and two steps have gained under 0.03 eV.", "check_against_measurements": {"summary": "This method failed its comparison with measurements on such contacts. Against published electron barriers of 13 contacts on GaN and AlN, it was 1.16 eV off (root mean square), though studies of n-type and p-type layers differ by more than that among themselves. Within one study, the difference between two contacts was 1.00 eV off, which is worse than the 0.42 eV of predicting none. AlGaN₂, BN, most compounds and interface energies are unchecked. That comparison came before the search was made to favour stoichiometric faces, and a rerun of most of its cases was still worse than predicting none. The calculated gaps of GaN and AlN are 3.15 and 5.61 eV, against a measured 3.43 (Liu et al., MRS Proceedings) and 6.02 (Physical Review B 82, 075208, 2010). So these values are this method's, and aren't known to be a real contact's.", "properties": {}}, "notes": ["with one cell, the barrier is that of the arrangement found, and another search could give a different one", "across this face the ordered alloy is a stack of pure planes, and each face is tried with only three of its four endings, so which parent compound's layer the contact meets, and a surplus of up to a plane, needn't be a preference", "on this polar face the barrier is rough, as the potential's slope in the semiconductor's middle is followed in a straight line to the face", "every interface is clean and at 0 K; the search lets the outer 3 to 4 Å of each crystal mix, which for a reactive metal can take up most or all of the contact, as that may be only 11 Å thick", "the search is short and can miss the lowest arrangement, and the barriers have no image lowering or band bending", "the k-mesh is shifted to leave out the zone's centre, so states at a band's very edge aren't sampled; a negative barrier means that the Fermi level lies in the band, and its size is rough", "VASP supplied the band edges' small steps from the k-mesh to the true extrema, and the spin–orbit shift", "the two mixed elements' chemical potentials differ as the energies of formation of AlN and GaN do, or as nearly as the contact allows", "in choosing the cells, any more or less N than a stoichiometric face has was priced at whichever end of the semiconductor's range of chemical potentials favours it least", "AlGaN₂ is an ordered crystal, which stands for the alloy with equal parts", "the search could add or remove outer atoms, so the element that meets the contact needn't be the one that usually ends this face"], "electron_barrier_eV": 1.46, "hole_barrier_eV": 2.73, "hse06_band_gap_eV": 4.18, "interface_energy_J_per_m2": 1.86, "interface_energy_with_no_reservoir_J_per_m2": 1.86, "values_are": "means over the cells", "cells_without_a_result": 0, "barrier_standard_error_eV": 0.27, "barrier_standard_error_is": "from the 0.27 eV by which such a contact's cells usually scatter", "chemical_potentials_against_the_elements_eV": {"Al": -2.6, "Ga": -0.65, "N": -0.65, "W": 0.13, "Ge": 0.13}, "cells": [{"contact_face": "(110)", "contact_strains_percent": [2.2, 1.7], "area_angstrom2": 60.0, "formula": "Al28Ga35Ge37N63W13", "electron_barrier_eV": 1.46, "hole_barrier_eV": 2.73, "interface_energy_J_per_m2": 1.86, "rough_electron_barrier_at_the_opposite_face_eV": 1.19, "k_mesh": [4, 4, 1], "largest_force_eV_per_angstrom": 0.08, "relaxation_settled": true, "thickest_mixed_layer_angstrom": 0.0, "contact_atoms": 50, "contact_atoms_over_3.6_angstrom_from_the_semiconductors": 36, "structure_from_the_learned_potential": {"lattice_angstrom": [[-1.573, 8.172, 0.0], [-6.291, -5.448, 0.0], [-1.854, -6.022, 37.258]], "species": ["Ge", "Ge", "Ge", "Ge", "W", "W", "Ge", "Ge", "W", "W", "Ge", "Ge", "Ge", "Ge", "Ge", "Ge", "N", "N", "N", "N", "N", "N", "N", "Ga", "Ga", "Ga", "Ga", "Ga", "Ga", "Ga", "N", "N", "N", "N", "N", "N", "N", "Al", "Al", "Al", "Al", "Al", "Al", "Al", "N", "N", "N", "N", "N", "N", "N", "Ga", "Ga", "Ga", "Ga", "Ga", "Ga", "Ga", "N", "N", "N", "N", "N", "N", "N", "Al", "Al", "Al", "Al", "Al", "Al", "Al", "N", "N", "N", "N", "N", "N", "N", "Ga", "Ga", "Ga", "Ga", "Ga", "Ga", "Ga", "N", "N", "N", "N", "N", "N", "N", "Al", "Al", "Al", "Al", "Al", "Al", "Al", "N", "N", "N", "N", "N", "N", "N", "Ga", "Ga", "Ga", "Ga", "Ga", "Ga", "Ga", "N", "N", "N", "N", "N", "N", "N", "Al", "Al", "Al", "Al", "Al", "Al", "Al", "N", "N", "N", "N", "N", "N", "N", "Ga", "Ga", "Ga", "Ga", "Ga", "Ga", "Ga", "Ge", "Ge", "Ge", "Ge", "Ge", "Ge", "Ge", "W", "W", "Ge", "W", "Ge", "Ge", "Ge", "Ge", "Ge", "Ge", "Ge", "Ge", "Ge", "Ge", "Ge", "W", "W", "W", "Ge", "Ge", "Ge", "Ge", "Ge", "Ge", "W", "W", "W"], "cartesian_positions_angstrom": [[-4.468, 5.026, -14.953], [-6.542, 3.171, -14.964], [-1.796, 4.08, -14.902], [-1.351, 1.398, -14.907], [-3.98, 2.314, -14.969], [-5.46, -2.279, -14.959], [-3.45, -0.503, -14.636], [-5.982, 0.53, -14.615], [-2.357, 6.824, -14.813], [-1.567, 2.728, -12.666], [-6.582, -0.435, -12.4], [-2.853, 0.418, -12.391], [-5.199, -3.002, -12.498], [-0.176, 0.246, -12.489], [-4.199, 2.988, -12.493], [-2.967, 5.221, -12.482], [-6.299, -0.025, -10.516], [-4.696, 2.737, -10.591], [-4.741, -2.743, -10.585], [-0.017, -0.02, -10.526], [-3.142, 0.023, -10.498], [-1.577, 2.729, -10.52], [-3.132, 5.47, -10.509], [-6.28, 1.815, -9.928], [-4.709, -0.919, -9.888], [-4.728, 4.556, -9.887], [-1.572, -0.913, -9.832], [-6.319, -3.64, -9.83], [-3.138, 1.843, -9.812], [-1.586, 4.52, -9.797], [-6.283, 1.817, -7.956], [-4.714, -0.916, -7.934], [-4.723, 4.542, -7.936], [-1.574, -0.909, -7.895], [-6.291, -3.636, -7.896], [-3.149, 1.821, -7.884], [-1.575, 4.539, -7.874], [-6.282, 0.005, -7.324], [-7.854, 2.716, -7.316], [-4.727, 2.728, -7.317], [-3.149, -0.003, -7.308], [-4.718, -2.724, -7.313], [-3.153, 5.447, -7.302], [-1.572, 2.721, -7.286], [-4.719, -2.722, -5.437], [-6.288, 0.004, -5.444], [-3.149, 0.0, -5.433], [-4.724, 2.728, -5.44], [0.003, -0.003, -5.438], [-1.573, 2.723, -5.419], [-3.15, 5.447, -5.429], [-6.288, -3.635, -4.75], [-1.571, 4.544, -4.752], [-4.72, -0.907, -4.751], [-6.29, 1.816, -4.751], [-1.574, -0.906, -4.752], [-3.151, 1.817, -4.751], [-4.721, 4.541, -4.749], [-6.291, -3.632, -2.798], [-1.573, 4.54, -2.798], [-4.718, -0.908, -2.798], [-6.291, 1.816, -2.798], [-1.573, -0.908, -2.798], [-3.145, 1.816, -2.798], [-4.718, 4.54, -2.798], [-4.718, -2.724, -2.226], [-6.291, 0.0, -2.226], [-3.145, 0.0, -2.226], [-4.718, 2.724, -2.226], [0.0, 0.0, -2.226], [-1.573, 2.724, -2.226], [-3.145, 5.448, -2.226], [-4.718, -2.724, -0.334], [-6.291, 0.0, -0.334], [-3.145, 0.0, -0.334], [-4.718, 2.724, -0.334], [0.0, 0.0, -0.334], [-1.573, 2.724, -0.334], [-3.145, 5.448, -0.334], [-6.291, -3.632, 0.334], [-1.573, 4.54, 0.334], [-4.718, -0.908, 0.334], [-6.291, 1.816, 0.334], [-1.573, -0.908, 0.334], [-3.145, 1.816, 0.334], [-4.718, 4.54, 0.334], [-6.291, -3.632, 2.3], [-1.573, 4.54, 2.3], [-4.718, -0.908, 2.3], [-6.291, 1.816, 2.3], [-1.573, -0.908, 2.3], [-3.145, 1.816, 2.3], [-4.718, 4.54, 2.3], [-4.718, -2.724, 2.872], [-6.291, 0.0, 2.872], [-3.145, 0.0, 2.872], [-4.718, 2.724, 2.872], [0.0, 0.0, 2.872], [-1.573, 2.724, 2.872], [-3.145, 5.448, 2.872], [-4.717, -2.724, 4.772], [-6.29, -0.001, 4.774], [-3.147, 0.0, 4.778], [-4.715, 2.727, 4.772], [-0.003, 0.001, 4.778], [-1.576, 2.722, 4.773], [-3.151, 5.449, 4.778], [-6.289, -3.625, 5.417], [-1.575, 4.54, 5.411], [-4.717, -0.913, 5.421], [-6.285, 1.818, 5.41], [-1.575, -0.908, 5.42], [-3.148, 1.817, 5.423], [-4.724, 4.539, 5.428], [-1.576, 4.538, 7.386], [-6.281, 1.819, 7.383], [-6.286, -3.621, 7.399], [-4.728, 4.537, 7.416], [-3.148, 1.814, 7.41], [-4.715, -0.916, 7.408], [-1.573, -0.91, 7.424], [-7.844, 2.735, 7.907], [-3.148, 5.428, 7.934], [-3.156, 0.002, 7.944], [-6.293, 0.004, 7.92], [-1.573, 2.727, 7.941], [-4.72, -2.724, 7.981], [-4.719, 2.722, 7.966], [-7.84, 2.742, 9.818], [-6.293, 0.018, 9.807], [-1.581, 2.738, 9.846], [-3.149, 5.426, 9.865], [-4.714, 2.721, 9.887], [-3.145, -0.013, 9.897], [-4.735, -2.72, 9.928], [-1.535, -0.918, 10.285], [-4.76, -0.88, 10.527], [-6.336, -3.633, 10.531], [-6.282, 1.81, 10.528], [-3.128, 1.825, 10.54], [-1.536, 4.543, 10.506], [-4.723, 4.532, 10.585], [-7.111, 1.802, 12.89], [-1.73, 4.987, 12.954], [-3.238, 1.718, 13.063], [-0.602, 1.207, 13.015], [-4.095, 4.188, 13.075], [-5.056, -0.098, 13.036], [-4.719, -2.734, 13.302], [-6.658, 0.389, 15.247], [-1.83, 1.307, 15.424], [-7.108, 3.126, 15.389], [-4.992, 4.854, 15.525], [-2.923, 6.674, 15.368], [-2.416, 3.958, 15.457], [-3.84, -0.569, 15.35], [-6.098, -2.34, 15.489], [-4.542, 2.166, 15.43], [-1.596, -0.072, 17.697], [-4.759, 3.546, 17.769], [-6.315, -0.943, 17.732], [-2.121, 2.57, 17.751], [-3.674, -1.937, 17.749], [-6.843, 1.68, 17.682], [-2.621, 5.359, 17.741], [-4.236, 0.786, 17.681], [-5.787, -3.723, 17.753], [-3.942, -0.504, 20.079], [-5.548, -5.098, 20.094], [-2.39, 4.04, 20.041], [-4.489, 2.107, 20.077], [-6.036, -2.418, 20.036], [-2.881, 6.712, 20.1], [-4.994, 4.891, 20.058], [-6.533, 0.363, 20.019], [-1.903, 1.25, 20.005]]}, "structure_relaxed_in_r2scan": {"lattice_angstrom": [[-1.573, 8.172, 0.0], [-6.291, -5.448, 0.0], [-1.868, -6.048, 37.204]], "species": ["Ge", "Ge", "Ge", "Ge", "W", "W", "Ge", "Ge", "W", "W", "Ge", "Ge", "Ge", "Ge", "Ge", "Ge", "N", "N", "N", "N", "N", "N", "N", "Ga", "Ga", "Ga", "Ga", "Ga", "Ga", "Ga", "N", "N", "N", "N", "N", "N", "N", "Al", "Al", "Al", "Al", "Al", "Al", "Al", "N", "N", "N", "N", "N", "N", "N", "Ga", "Ga", "Ga", "Ga", "Ga", "Ga", "Ga", "N", "N", "N", "N", "N", "N", "N", "Al", "Al", "Al", "Al", "Al", "Al", "Al", "N", "N", "N", "N", "N", "N", "N", "Ga", "Ga", "Ga", "Ga", "Ga", "Ga", "Ga", "N", "N", "N", "N", "N", "N", "N", "Al", "Al", "Al", "Al", "Al", "Al", "Al", "N", "N", "N", "N", "N", "N", "N", "Ga", "Ga", "Ga", "Ga", "Ga", "Ga", "Ga", "N", "N", "N", "N", "N", "N", "N", "Al", "Al", "Al", "Al", "Al", "Al", "Al", "N", "N", "N", "N", "N", "N", "N", "Ga", "Ga", "Ga", "Ga", "Ga", "Ga", "Ga", "Ge", "Ge", "Ge", "Ge", "Ge", "Ge", "Ge", "W", "W", "Ge", "W", "Ge", "Ge", "Ge", "Ge", "Ge", "Ge", "Ge", "Ge", "Ge", "Ge", "Ge", "W", "W", "W", "Ge", "Ge", "Ge", "Ge", "Ge", "Ge", "W", "W", "W"], "cartesian_positions_angstrom": [[-4.473, 5.03, -14.94], [-6.526, 3.131, -14.937], [-1.772, 4.064, -14.875], [-1.366, 1.37, -14.879], [-4.012, 2.302, -14.95], [-5.42, -2.312, -14.938], [-3.443, -0.536, -14.588], [-5.99, 0.523, -14.565], [-2.355, 6.803, -14.738], [-1.575, 2.716, -12.676], [-6.437, -0.575, -12.375], [-2.98, 0.521, -12.369], [-5.112, -3.098, -12.505], [-0.219, 0.269, -12.484], [-4.278, 3.082, -12.507], [-2.925, 5.189, -12.473], [-6.294, -0.038, -10.478], [-4.69, 2.74, -10.566], [-4.74, -2.743, -10.557], [-0.023, -0.012, -10.516], [-3.149, 0.04, -10.457], [-1.577, 2.732, -10.453], [-3.118, 5.468, -10.497], [-6.278, 1.816, -9.958], [-4.703, -0.926, -9.877], [-4.723, 4.557, -9.9], [-1.575, -0.906, -9.846], [-6.316, -3.633, -9.831], [-3.136, 1.858, -9.797], [-1.579, 4.521, -9.792], [-6.285, 1.819, -7.949], [-4.713, -0.918, -7.904], [-4.721, 4.545, -7.922], [-1.575, -0.909, -7.885], [-6.29, -3.637, -7.873], [-3.152, 1.825, -7.849], [-1.577, 4.542, -7.846], [-6.282, 0.009, -7.333], [-7.855, 2.714, -7.327], [-4.731, 2.731, -7.324], [-3.148, -0.001, -7.313], [-4.717, -2.726, -7.317], [-3.154, 5.449, -7.308], [-1.571, 2.723, -7.29], [-4.718, -2.724, -5.424], [-6.286, 0.005, -5.433], [-3.147, -0.0, -5.42], [-4.725, 2.729, -5.428], [0.003, -0.006, -5.429], [-1.57, 2.722, -5.405], [-3.15, 5.447, -5.418], [-6.288, -3.637, -4.758], [-1.57, 4.544, -4.762], [-4.719, -0.908, -4.759], [-6.291, 1.816, -4.758], [-1.573, -0.907, -4.76], [-3.151, 1.818, -4.76], [-4.72, 4.54, -4.755], [-6.291, -3.632, -2.798], [-1.573, 4.54, -2.798], [-4.718, -0.908, -2.798], [-6.291, 1.816, -2.798], [-1.573, -0.908, -2.798], [-3.145, 1.816, -2.798], [-4.718, 4.54, -2.798], [-4.718, -2.724, -2.226], [-6.291, 0.0, -2.226], [-3.145, 0.0, -2.226], [-4.718, 2.724, -2.226], [0.0, 0.0, -2.226], [-1.573, 2.724, -2.226], [-3.145, 5.448, -2.226], [-4.718, -2.724, -0.334], [-6.291, 0.0, -0.334], [-3.145, 0.0, -0.334], [-4.718, 2.724, -0.334], [0.0, 0.0, -0.334], [-1.573, 2.724, -0.334], [-3.145, 5.448, -0.334], [-6.291, -3.632, 0.334], [-1.573, 4.54, 0.334], [-4.718, -0.908, 0.334], [-6.291, 1.816, 0.334], [-1.573, -0.908, 0.334], [-3.145, 1.816, 0.334], [-4.718, 4.54, 0.334], [-6.291, -3.632, 2.3], [-1.573, 4.54, 2.3], [-4.718, -0.908, 2.3], [-6.291, 1.816, 2.3], [-1.573, -0.908, 2.3], [-3.145, 1.816, 2.3], [-4.718, 4.54, 2.3], [-4.718, -2.724, 2.872], [-6.291, 0.0, 2.872], [-3.145, 0.0, 2.872], [-4.718, 2.724, 2.872], [0.0, 0.0, 2.872], [-1.573, 2.724, 2.872], [-3.145, 5.448, 2.872], [-4.715, -2.721, 4.762], [-6.287, 0.001, 4.765], [-3.146, 0.004, 4.765], [-4.712, 2.734, 4.763], [-0.001, 0.007, 4.766], [-1.575, 2.726, 4.764], [-3.152, 5.453, 4.766], [-6.286, -3.62, 5.427], [-1.577, 4.545, 5.419], [-4.712, -0.911, 5.432], [-6.284, 1.824, 5.415], [-1.575, -0.903, 5.428], [-3.148, 1.818, 5.434], [-4.723, 4.545, 5.444], [-1.58, 4.549, 7.373], [-6.28, 1.834, 7.365], [-6.284, -3.608, 7.386], [-4.727, 4.548, 7.415], [-3.148, 1.817, 7.398], [-4.708, -0.909, 7.395], [-1.572, -0.899, 7.395], [-7.85, 2.744, 7.926], [-3.148, 5.452, 7.964], [-3.146, 0.004, 7.981], [-6.288, 0.015, 7.919], [-1.574, 2.735, 7.955], [-4.723, -2.712, 8.018], [-4.716, 2.73, 7.988], [-7.84, 2.76, 9.8], [-6.282, 0.03, 9.776], [-1.585, 2.744, 9.838], [-3.144, 5.453, 9.864], [-4.707, 2.728, 9.889], [-3.131, -0.012, 9.904], [-4.739, -2.706, 9.954], [-1.509, -0.899, 10.44], [-4.76, -0.85, 10.573], [-6.348, -3.63, 10.575], [-6.29, 1.817, 10.532], [-3.121, 1.821, 10.578], [-1.524, 4.557, 10.497], [-4.712, 4.545, 10.619], [-7.136, 1.804, 12.839], [-1.692, 4.917, 12.904], [-3.317, 1.747, 13.084], [-0.707, 1.135, 12.957], [-4.075, 4.209, 13.054], [-5.026, -0.194, 13.028], [-4.724, -2.792, 13.358], [-6.77, 0.313, 15.09], [-1.803, 1.259, 15.377], [-7.122, 3.084, 15.341], [-5.003, 4.779, 15.515], [-2.923, 6.606, 15.378], [-2.468, 3.909, 15.454], [-3.743, -0.659, 15.206], [-6.147, -2.367, 15.458], [-4.576, 2.088, 15.388], [-1.612, -0.118, 17.643], [-4.764, 3.492, 17.76], [-6.328, -0.981, 17.698], [-2.124, 2.518, 17.715], [-3.697, -1.988, 17.709], [-6.854, 1.625, 17.633], [-2.634, 5.317, 17.719], [-4.251, 0.727, 17.593], [-5.788, -3.76, 17.699], [-3.954, -0.55, 20.057], [-5.562, -5.149, 20.075], [-2.392, 3.992, 20.031], [-4.495, 2.047, 20.047], [-6.054, -2.473, 20.004], [-2.892, 6.662, 20.081], [-5.004, 4.841, 20.048], [-6.519, 0.306, 19.975], [-1.936, 1.205, 19.964]]}}], "run_times": ["structure search with the learned potential PET-MAD (176 atoms): 1,151 s on 16 vCPUs (AMD EPYC).", "r²SCAN relaxation in our DFT code (176 atoms): 214 s on 16 vCPUs (AMD EPYC).", "r²SCAN single point in our DFT code (176 atoms): 975 s on 16 vCPUs (AMD EPYC)."]}